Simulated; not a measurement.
{"formula": "ZnInON", "space_group": "Pmc2_1", "property": "electronic permittivity and Born charges", "method": {"name": "HSE06 perturbation theory, with the ions held, on the structure from r²SCAN", "program": "dft", "known_error": "In our tests of HSE06 on 19 crystals without moments, the electronic permittivity was typically 2% from the measured one, and at worst 35% too low."}, "notes": ["The indices and the reflectance, at normal incidence, hold well below the gap and above the vibrations, and the polarisability is by Clausius and Mossotti's relation. A single permittivity is a mean over directions, and the single index and the reflectance follow from the mean electronic permittivity. The principal indices are listed lowest first, and the birefringence is their spread.", "Tensors have x along a and y in the plane of a and b, and a Born tensor is that of the atom at its site's listed position, with a row for each direction of the field.", "The structure's stability wasn't tested in HSE06.", "The remaining notes are on the crystal's structure and ground state.", "The gap of an oxide of Zn, Cd, In or tetravalent Sn in r²SCAN is often half the real one."], "caution": "Some of these results are doubtful; see the notes after them.", "values": {"electronic_permittivity": 5.39, "refractive_index": 2.32, "principal_refractive_indices": [2.306, 2.321, 2.339], "birefringence": 0.033, "reflectance_below_the_gap": 0.158, "electronic_polarisability_Å3_per_formula_unit": 7.84, "electronic_permittivity_tensor": [[5.39, 0, 0], [0, 5.32, 0], [0, 0, 5.47]], "born_charges_e": [{"site": "Zn", "mean": 2.09, "tensor": [[1.9, 0, 0], [0, 2.12, 0.14], [0, -0.07, 2.25]]}, {"site": "In", "mean": 2.91, "tensor": [[3.02, 0, 0], [0, 2.86, 0.05], [0, -0.04, 2.85]]}, {"site": "O", "mean": -2.58, "tensor": [[-2.36, 0, 0], [0, -2.67, -0.19], [0, -0.01, -2.71]]}, {"site": "N", "mean": -2.42, "tensor": [[-2.55, 0, 0], [0, -2.31, 0], [0, 0.05, -2.4]]}]}, "structure": {"cell": {"a": 3.48, "b": 5.803, "c": 5.474}, "sites": [["Zn", "2a", 0, 0.1532, 0], ["In", "2b", 0.5, 0.3176, 0.4899], ["O", "2b", 0.5, 0.3267, 0.8824], ["N", "2a", 0, 0.1616, 0.3601]], "relaxed_in": "r²SCAN", "starting_structure": "a calculated one from the Open Quantum Materials Database"}, "ground_state": {"method": "r²SCAN", "program": "dft", "energy_above_hull_meV_per_atom": 58, "magnetic_order": "none"}, "notes_on_the_results": {"notes": ["Where the gap without exact exchange is narrow or closed, as it is here, HSE06's electronic permittivity can be far off."]}, "run_times": {"this_property": ["HSE06 single point (8 atoms, 72 k-points): 10 s on 16 vCPUs (AMD EPYC).", "HSE06 DFPT permittivity and Born charges with their ground state (8 atoms, 72 k-points, 768-point k-mesh for the field's response in a reduced basis, 1,600-point k-mesh for the sum of the electric susceptibility, 24-point k-mesh for the exact exchange in that response): 13 min on 16 vCPUs (AMD EPYC).", "Together these used 3.4 vCPU-hours."]}}